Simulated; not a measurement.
{"formula": "Cs4PtH6", "space_group": "Im-3m", "property": "relaxed structure and formation energy", "method": {"name": "r²SCAN+rVV10", "program": "dft"}, "notes": ["A learned potential took the relaxation's first steps, and DFT finished it. No distortion of lower symmetry was looked for, except any that an order of spins or orbitals brings, so the crystal may be unstable against one.", "The values with spin–orbit coupling rest on a further run, with no atom moved and the spins started along c. All the others leave it out.", "The hull is built from a list of measured and predicted phases of these elements, in the same method. Most of those were relaxed by a learned potential and then loosely by DFT, which in a few left the potential's cell as it was.", "In our tests the cohesive energies of 22 transition metals missed by 0.4 eV per atom on average, and a compound carries its elements' errors in proportion.", "The states at the Fermi level are averaged over about 0.1 eV.", "The formation energy leaves out zero-point energy, which matters with so much hydrogen.", "The formation energy is relative to bcc Cs, fcc Pt and H₂ molecules.", "Our list of phases has no other structure of this formula, so none was compared.", "r²SCAN+rVV10 can give a metal moments that are too large, or that the real one lacks, and can choose the wrong order."], "structure": {"cell": {"a": 8.827}, "sites": [["Cs", "8c", 0.25, 0.25, 0.25], ["Pt", "2a", 0, 0, 0], ["H", "12e", 0.1871, 0, 0]], "relaxed_in": "r²SCAN+rVV10", "before_relaxation": {"source": "a calculated one, made by putting other elements into a structure from the Materials Project or the Crystallography Open Database and relaxing it with the learned potential PET-OMat", "space_group": "Im-3m", "cell": {"a": 9.105}, "sites": [["Cs", "8c", 0.25, 0.25, 0.25], ["Pt", "2a", 0, 0, 0], ["H", "12e", 0.1824, 0, 0]]}}, "values": {"formation_energy_eV_per_atom": -0.345, "energy_above_hull_meV_per_atom": 73, "cohesive_energy_eV_per_atom": 2.46, "band_gap_eV": 0.0, "states_at_fermi_level_per_eV_per_atom": 0.4, "unenhanced_sommerfeld_coefficient_mJ_per_K2_per_mol_of_atoms": 0.94, "density_g_per_cm3": 3.54, "volume_Å3_per_atom": 31.26, "magnetic_order": "ferromagnetic", "kind_of_order_is_decided_in_this_method": true, "net_moment_μB_per_formula_unit": 1.53, "formation_energy_with_spin_orbit_eV_per_atom": -0.348, "band_gap_with_spin_orbit_eV": 0.0, "states_at_fermi_level_with_spin_orbit_per_eV_per_atom": 0.39, "dimensions_of_bonding": 3, "is_polar": false, "nearest_neighbours_Å": {"Pt–H": 1.65, "Cs–H": 3.17}, "neighbours": {"Cs": "6 H at 3.17 Å", "Pt": "6 H at 1.65 Å [PtH₆ octahedron]", "H": "1 Pt at 1.65 Å and 4 Cs at 3.17 Å"}, "shortest_distances_of_other_pairs_Å": {"Cs–Pt": 3.82}, "lowest_mixture_of_other_formulas": [{"formula": "Cs3PtH5", "space_group": "P4/mbm", "share_of_atoms": 0.818, "formation_energy_eV_per_atom": -0.445, "structure_is_from": "the Materials Project"}, {"formula": "CsH", "space_group": "Pm-3m", "share_of_atoms": 0.182, "formation_energy_eV_per_atom": -0.3, "structure_is_from": "the Materials Project"}], "energy_above_that_mixture_meV_per_atom": 73}, "notes_on_the_results": {"notes": ["The CsH in the mixture lies 7 meV per atom below a measured form, which is in space group Fm-3m (COD 9008622)."], "on_the_method": {"known_error": "On compounds with a large volume per atom in our tests, it missed measured formation enthalpies by 0.06 eV per atom and volumes by 1.7% on average. Its competing phases and elements may have used any of our builds. Put on one zero, their energies agreed within 0.13 meV per atom in nine of ten, but about one magnetic run in fifty ended in another state."}}, "run_times": {"relaxation_and_ground_state": ["The learned potential PET-MAD, first guess at the structure, which DFT may not use (11 atoms): 10 s on 4 vCPUs (Intel Xeon).", "r²SCAN+rVV10 single point, 6 runs (11 atoms): from 6 s (5×5×5 k-mesh, light settings) to 26 s (3×3×3 k-mesh, spin-polarised) on 4 vCPUs (Intel Xeon), summing to 94 s.", "r²SCAN+rVV10 single point, 4 runs (spin-polarised): from 6 s (11 atoms, 7×7×7 k-mesh) to 27 s (22 atoms, 54 k-points, light settings) on 16 vCPUs (Intel Xeon), summing to 55 s.", "r²SCAN+rVV10 relaxation (11 atoms, 5×5×5 k-mesh, spin-polarised, 5 steps): 19 s on 16 vCPUs (Intel Xeon).", "r²SCAN+rVV10 single point with band energies (11 atoms, 7×7×7 k-mesh, bands at 47 k-points, spin-polarised): 13 s on 16 vCPUs (Intel Xeon).", "r²SCAN+rVV10 single point with density of states (11 atoms, 4×4×4 k-mesh, 8×8×8 k-mesh for the density of states, spin-polarised): 10 s on 16 vCPUs (Intel Xeon).", "r²SCAN+rVV10+SOC single point with density of states (11 atoms, 4×4×4 k-mesh, 8×8×8 k-mesh for the density of states): 28 s on 16 vCPUs (Intel Xeon).", "Together these used 40 vCPU-minutes."]}}